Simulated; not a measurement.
{"formula": "Rb2MgHF3", "space_group": "Immm", "property": "orbital make-up of the electronic states", "method": {"name": "r²SCAN, with Löwdin's projections of the states", "program": "our DFT code", "known_error": "In our tests on 61 crystals, our DFT code and VASP agreed within 0.05 eV on a centre and 1 point on a share nine times in ten, but another choice of orbitals often changes a share by 10 to 60% of itself, and typically moves a centre by 0.1 eV, or by 0.3 for an early metal's d and 0.7 for a metal's p."}, "notes": ["Our DFT code projects the states on free atoms' orbitals, made orthogonal by Löwdin's method, and our own script averages over energy, so counts and shares are approximate.", "A shell's centre is the mean energy of the middle 80% of its filled states, over all its element's atoms, and its marks are the means around their 10% and 90% points. Its count includes its share of the bonds, so a formally empty shell has one too.", "What a shell has below the lowest energy that is counted, as in the 2s bands of N, O and F, is left out, so its count can be short.", "Energies are from the valence-band top, and states are counted down to −12 eV, or −17 for Rb 4p. A shell may have gaps between its marks, so its centre is a mean and needn't be a level. Weight in a distant band can pull a mark far out, and the centre too.", "The shares of the highest filled and the lowest empty state are means over any states that are degenerate with them. Those within 0.3 eV can differ, since a flatter band nearby can outweigh that state.", "These states are calculated without spin–orbit coupling, which would split Rb 4p.", "The remaining notes are on the crystal's structure and ground state.", "The gap in r²SCAN is typically 20 to 30% too narrow, by our tests."], "caution": "Some of these results are doubtful; see the notes after them.", "structure": {"cell": {"a": 4.046, "b": 4.07, "c": 13.83}, "sites": [["Rb", "4i", 0, 0, 0.3507], ["Mg", "2a", 0, 0, 0], ["H", "2b", 0, 0.5, 0.5], ["F", "2d", 0.5, 0, 0.5], ["F", "4i", 0, 0, 0.1445]], "relaxed_in": "r²SCAN", "starting_structure": "a calculated one from the Alexandria database"}, "values": {"filled_shells": {"Rb 4p": {"electrons_per_atom": 6.0, "centre_eV": -9.33, "lower_mark_eV": -9.6, "upper_mark_eV": -9.1}, "H 1s": {"electrons_per_atom": 1.7, "centre_eV": -0.43, "lower_mark_eV": -2.3, "upper_mark_eV": -0.2}, "F 2p": {"electrons_per_atom": 5.8, "centre_eV": -3.23, "lower_mark_eV": -4.4, "upper_mark_eV": -2.6}}, "shares_within_0.3_eV_of_the_valence_band_top_percent": {"H 1s": 76, "F 2p": 15, "the rest": 9}, "shares_within_0.3_eV_of_the_conduction_band_bottom_percent": {"F 2p": 3, "H 1s": 2, "the rest": 95}, "shares_of_the_highest_filled_state_percent": {"H 1s": 76, "F 2p": 18, "the rest": 6}, "shares_of_the_lowest_empty_state_percent": {"F 2p": 4, "the rest": 96}}, "ground_state": {"method": "r²SCAN", "program": "our DFT code", "energy_above_hull_meV_per_atom": 16, "magnetic_order": "none"}, "notes_on_the_results": {"notes": ["The highest energy at which Rb 4p holds most of the states is −9.05 eV, and the next band begins 3.90 eV above that.", "The rest of the states lies in shells that aren't named, such as most elements' outer s, or in no orbital, as between the atoms. At the conduction-band bottom it is so large that the named shells are a poor description. Most metals' empty p shells aren't projected on, so their neighbours' counts and shares take in part of that weight."]}, "run_times": {"this_property": ["Our DFT code, r²SCAN single point with density of states (7 atoms, 7×7×7 k-mesh, 14×14×14 k-mesh for the density of states): 13 s on 16 vCPUs (Intel Xeon)."]}}